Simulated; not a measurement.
{"formula": "Ca2AgNi2V3O12", "space_group": "I4_1/acd", "property": "refractive index and optical absorption", "method": {"name": "r²SCAN+U by independent particles, moved to HSE06's gap, without excitons, local fields, phonons or spin–orbit coupling", "program": "dft", "known_error": "We have no test on magnets, and in our tests on 54 other crystals with direct gaps over 1.2 eV, it missed the refractive index measured below the gap by 3% on average."}, "notes": ["In a magnet one shift for all transitions is crude, and those within an ion's own shell, which colour many such crystals, are missing.", "The onsets share the error of HSE06's gap. In our tests on 44 magnetic insulators of 3d metals, HSE06 missed the measured gap, mostly an edge of absorption, by 0.7 eV on average, and was usually too wide.", "The remaining notes are on the crystal's structure and ground state.", "In our tests on oxides of divalent Mn or Ni, the gap in r²SCAN with a U was mostly too narrow, by up to 1.8 eV.", "r²SCAN+U can choose the wrong magnetic order, or give one to a crystal that really has none."], "caution": "The crystal's structure or ground state is in some doubt; see the notes after the results.", "values": {"refractive_index_at_long_wavelengths": 2.11, "electronic_permittivity": 4.46, "refractive_index_at_589_nm": 2.18, "refractive_index_at_589_nm_by_polarisation": {"across c": 2.18, "along c": 2.17}, "birefringence_at_long_wavelengths": 0.016, "birefringence_at_589_nm": 0.017, "abbe_number": 22, "onset_of_direct_absorption_at_1_per_μm_eV": 3.64, "onset_above_band_gap_eV": 0.08, "onset_of_direct_absorption_at_10_per_μm_eV": 4.23, "direct_absorption_at_589_nm_per_μm": 0, "efficiency_of_an_ideal_solar_cell_0.5_μm_thick_by_direct_absorption_percent": 0.8}, "structure": {"origin_choice": 2, "cell": {"a": 12.398, "c": 12.382}, "sites": [["Ag", "8b", 0, 0.25, 0.125], ["Ca", "16e", 0.1213, 0, 0.25], ["Ni", "16c", 0, 0, 0], ["V", "8a", 0, 0.25, 0.375], ["V", "16e", 0.3721, 0, 0.25], ["O", "32g", 0.0408, 0.0473, 0.6543], ["O", "32g", 0.0551, 0.1516, 0.9564], ["O", "32g", 0.1543, 0.0337, 0.4493]], "relaxed_in": "r²SCAN+U (U = 2.4 eV on Ni and 1 eV on V)", "starting_structure": "a calculated one from the Materials Project"}, "ground_state": {"method": "r²SCAN+U", "program": "dft", "energy_above_hull_meV_per_atom": 0, "magnetic_order": "antiferromagnetic", "kind_of_order_is_decided_in_this_method": false}, "notes_on_the_results": {"notes": ["Every transition is moved up by 1.22 eV, which makes the least direct gap 3.56 eV, as in HSE06. That is also its band gap.", "The transition across r²SCAN+U's least direct gap, at Γ, is forbidden or nearly so: its Kane energy 2|p|²/m is under 0.01 eV. The first transition at that point whose mean Kane energy is 1 eV or more lies 1.51 eV higher.", "The polarisations' onsets lie close together: their spread, from where one reaches 1 per μm to where all do, is 0.04 eV.", "Up to 11 eV, the mean ε₂, smoothed by 0.1 eV, has peaks of 1.9 at 4.3 eV, 5.1 at 6.9 eV and 6.1 at 8.5 eV.", "The remaining notes are on the crystal's structure and ground state.", "The magnetic order is undecided, since the lowest states are too close to rank with confidence.", "The gap depends on the order: in r²SCAN+U and on the same k-points, another state, with a net moment of 1.0 μB per formula unit, has a gap that is 0.08 eV narrower."]}, "run_times": {"this_property": ["HSE06 single point (80 atoms, 4 k-points, spin-polarised): 77 s on 32 vCPUs (AMD EPYC).", "r²SCAN+U single point with independent-particle optics (80 atoms, 45 k-points, 726 bands, k·p interpolation between the k-points, spin-polarised): 8.8 min on 16 vCPUs (Intel Xeon).", "r²SCAN+U single point with independent-particle optics (80 atoms, 45 k-points, 1 k-point for the optics, 248 empty bands, spin-polarised): 13 min on 16 vCPUs (Intel Xeon).", "Together these used 6.4 vCPU-hours."]}}